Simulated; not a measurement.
{"material": "Fm-3m NdSb(100) on Pm-3m ScAl₃(100)", "family": "joints between two conductors", "design": {"substrate": "ScAl3", "film": "NdSb", "fit": 1}, "method": "One abrupt interface between two stoichiometric slabs in vacuum, at 0 K, with the film strained to the substrate. Indices are on the axes of each space group's standard setting. Each crystal was relaxed beforehand in r²SCAN+rVV10 in VASP. The learned potential PET-MAD ranked its faces and endings, and with D3 chose the arrangement, and but for magnetic metals and some other magnets set the film's thinning and inner displacements and each slab's far face, which DFT holds as they are. r²SCAN+rVV10 in our DFT code (PAW, 480 eV, dipole correction) relaxed up to 6 Å on each side of the interface, and the same atoms of each slab alone, for up to three pairs of endings. The values are those of the pair with the highest work of separation less the cost of its two cuts, which is the potential's less what the bare slabs gain in DFT.", "check_against_measurements": {"summary": "The works were compared with published values for 30 pairs. The 6 pairs of solid elements, whose values rest on estimated surface energies, were 0.27 J/m² off (root mean square), but the 24 of a metal on a carbide, nitride or boride, mostly measured as liquid drops and then raised by 28% (the median by which the solid metals' calculated surface energies exceed their liquids' measured surface tensions), were 1.3 J/m² too high on average, and their differences hardly beat predicting none (1.15 against 1.26 J/m²). The work functions of 41 faces, nearly all of elements, were 0.31 eV off, and 0.11 eV too low on average. Works between other compounds, and the distance, are unchecked. About a fifth of the library was added after this comparison: most of its magnets, ordered alloys and semimetals, every crystal of over 24 atoms, and those with Pr, Nd or a noble gas.", "properties": {"work of separation": {"bar": "missed, with an error in a change of 1.18 J/m², against a bar of 0.45 and 1.44 for predicting no change", "least_change_taken_as_resolved": "1.45 J/m²"}, "contact potential": {"bar": "missed, with an error in a change of 0.41 eV, against a bar of 0.30 and 0.82 for predicting no change", "least_change_taken_as_resolved": "0.45 eV"}}}, "warnings": ["The 4f electrons of Nd are held in the core, as for a trivalent atom, by pslibrary's PAW files with an added f projector that was set by agreement with VASP.", "Nothing tests how far the two crystals would react in time, or whether this interface could be grown. Other faces, endings or oxygen contents can give very different values."], "caution": "Some of these results are doubtful; see the notes after them.", "substrate": {"formula": "ScAl3", "space_group": "Pm-3m", "lattice_lengths_A": [4.079, 4.079, 4.079], "face": "(100)", "cells_in_the_ending": 1, "outer_planes_before_relaxing": "Al₂, ScAl at 2.0 Å", "on_the_relaxed_bare_face": "each element's outermost atom lies at a depth of 0.0 Å for Al and 2.1 Å for Sc", "bare_work_function_eV": 4.42}, "film": {"formula": "NdSb", "space_group": "Fm-3m", "lattice_lengths_A": [6.386, 6.386, 6.386], "face": "(100)", "cells_in_the_ending": 1, "outer_planes_before_relaxing": "NdSb, NdSb at 3.2 Å", "on_the_relaxed_bare_face": "each element's outermost atom lies at a depth of 0.0 Å for Sb and 0.2 Å for Nd", "note": "The lattice lengths are the unstrained crystal's, and the bare levels the strained film's.", "bare_work_function_eV": 3.98}, "fit": "4 cells of NdSb(100) on 5 of ScAl₃(100), with [01-1] along [012], in 83.2 Å² and 92 atoms; the film is strained by +1.0% and +1.0% in the plane and +0.0% along its normal", "values": {"work_of_separation_J_per_m2": 1.41, "shortest_distance_across_A": 2.84, "contact_potential_eV": -0.44}, "standard_errors": {}, "definitions": {"work_of_separation_J_per_m2": "The energy to part the interface into two relaxed slabs, with the film still strained.", "shortest_distance_across_A": "The shortest distance between an atom of the substrate and one of the film.", "contact_potential_eV": "The film's work function less the substrate's, on the bare faces that join."}, "search": ["the learned potential PET-MAD, with D3's dispersion, relaxed 32 placings of 2 pairs of endings, and has a work of separation of 1.46 J/m² for this one", "ScAl₃ ends, before relaxing and in one cell of its face, in Al₂, ScAl at 2.0 Å", "NdSb ends, before relaxing and in one cell of its face, in NdSb, NdSb at 3.2 Å", "the potential has no spin, and was given La in place of Nd"], "other_endings": ["in the same DFT with ScAl₃ ending in ScAl, Al₂ at 2.0 Å, which ranks 0.15 J/m² behind: contact potential +0.20 eV and work of separation 1.27 J/m², with a bare work function of 3.78 eV for ScAl₃ and Sb–Al nearest across (its joined cell's furthest atom, of Sb, moved 0.43 Å)"], "bonding": "shortest distance across 2.84 Å (Sb–Al, the film's atom first); contacts within 1.17 times their covalent radii and 0.7 Å of both atoms' shortest: Sb–Al 9.6 per nm² at 2.84–2.94 Å, Nd–Al 12.0 per nm² at 3.00–3.38 Å", "structure": {"cell_A": [[4.079, 8.159, 0.0], [-8.159, 4.079, 0.0], [0.0, 0.0, 35.84]], "symbols": "Sc Al Al Al Sc Al Al Al Sc Al Al Al Sc Al Al Al Sc Al Al Al Sc Al Al Al Sc Al Al Al Sc Al Al Al Sc Al Al Al Sc Al Al Al Sc Al Al Al Sc Al Al Al Sc Al Al Al Sc Al Al Al Sc Al Al Al Nd Sb Nd Sb Nd Sb Nd Sb Nd Sb Nd Sb Nd Sb Nd Sb Nd Sb Nd Sb Nd Sb Nd Sb Nd Sb Nd Sb Nd Sb Nd Sb", "substrate_atoms": 60, "positions_from_the_learned_potential_A": [[-4.08, 4.08, 6.57], [-2.04, 6.12, 6.55], [-4.08, 6.12, 8.58], [-2.04, 4.09, 8.58], [-4.08, 4.08, 10.65], [-2.04, 6.12, 10.65], [-4.08, 6.12, 12.67], [-2.01, 4.09, 12.72], [-4.08, 4.05, 14.68], [-2.02, 6.13, 14.77], [-4.08, 6.12, 16.54], [-2.2, 4.16, 16.89], [-4.08, 8.16, 6.57], [-2.04, 10.2, 6.55], [-4.08, 10.2, 8.58], [-2.04, 8.17, 8.58], [-4.08, 8.16, 10.65], [-2.04, 10.2, 10.65], [-4.1, 10.2, 12.68], [-2.04, 8.14, 12.68], [-4.07, 8.18, 14.68], [-2.04, 10.2, 14.69], [-4.02, 10.24, 16.84], [-2.08, 8.22, 16.85], [-0.0, 0.0, 6.57], [-6.12, 6.12, 6.55], [0.0, 2.04, 8.58], [-6.12, 4.09, 8.58], [-0.0, 0.0, 10.65], [-6.12, 6.12, 10.65], [-0.01, 2.07, 12.72], [-6.12, 4.1, 12.68], [-8.13, 4.08, 14.68], [-6.13, 6.11, 14.77], [-0.08, 1.88, 16.88], [-6.08, 4.02, 16.84], [-0.0, 4.08, 6.57], [2.04, 6.12, 6.55], [0.0, 6.12, 8.58], [2.04, 4.09, 8.58], [-0.0, 4.08, 10.65], [2.04, 6.12, 10.65], [0.01, 6.09, 12.72], [2.01, 4.07, 12.72], [0.0, 4.08, 14.92], [2.06, 6.11, 14.77], [0.08, 6.28, 16.88], [-5.96, 8.09, 16.88], [-0.0, 8.16, 6.57], [-2.04, 2.04, 6.55], [-4.08, 2.04, 8.58], [2.04, 8.17, 8.58], [-0.0, 8.16, 10.65], [-2.04, 2.04, 10.65], [-4.06, 2.04, 12.68], [2.04, 8.16, 12.67], [-0.03, 8.16, 14.68], [-2.05, 2.05, 14.77], [-0.06, 10.16, 16.84], [2.04, 8.16, 16.54], [-5.09, 9.16, 29.13], [0.0, 4.06, 29.29], [0.01, 4.05, 25.98], [-5.1, 9.16, 25.96], [-5.11, 9.16, 22.72], [0.0, 4.07, 22.66], [0.0, 4.07, 19.35], [-5.1, 9.19, 19.38], [-7.13, 5.08, 29.13], [2.04, 8.14, 29.29], [2.05, 8.13, 25.98], [-7.14, 5.08, 25.96], [-7.14, 5.1, 22.72], [2.04, 8.15, 22.74], [2.05, 8.15, 19.58], [-7.11, 5.1, 19.38], [-1.01, 7.12, 29.13], [-4.07, 6.1, 29.29], [-4.07, 6.09, 25.98], [-1.02, 7.12, 25.96], [-1.01, 7.12, 22.72], [-4.08, 6.11, 22.74], [-4.07, 6.11, 19.58], [-1.03, 7.13, 19.38], [-3.05, 3.04, 29.13], [-2.03, 10.18, 29.29], [-2.03, 10.17, 25.98], [-3.06, 3.04, 25.96], [-3.04, 3.05, 22.72], [-2.04, 10.19, 22.75], [-2.04, 10.19, 19.58], [-3.06, 3.03, 19.38]], "relaxed_positions_A": [[-4.08, 4.08, 6.57], [-2.04, 6.12, 6.55], [-4.08, 6.12, 8.58], [-2.04, 4.09, 8.58], [-4.08, 4.08, 10.65], [-2.04, 6.12, 10.65], [-4.08, 6.12, 12.68], [-2.02, 4.09, 12.73], [-4.08, 4.05, 14.68], [-2.03, 6.14, 14.8], [-4.08, 6.12, 16.6], [-2.19, 4.14, 16.89], [-4.08, 8.16, 6.57], [-2.04, 10.2, 6.55], [-4.08, 10.2, 8.58], [-2.04, 8.17, 8.58], [-4.08, 8.16, 10.65], [-2.04, 10.2, 10.65], [-4.09, 10.2, 12.69], [-2.04, 8.15, 12.69], [-4.08, 8.18, 14.68], [-2.04, 10.2, 14.7], [-4.02, 10.22, 16.82], [-2.07, 8.21, 16.82], [-0.0, 0.0, 6.57], [-6.12, 6.12, 6.55], [0.0, 2.04, 8.58], [-6.12, 4.09, 8.58], [-0.0, 0.0, 10.65], [-6.12, 6.12, 10.65], [-0.01, 2.06, 12.73], [-6.12, 4.09, 12.69], [-8.13, 4.08, 14.68], [-6.13, 6.1, 14.8], [-0.06, 1.88, 16.89], [-6.09, 4.02, 16.82], [-0.0, 4.08, 6.57], [2.04, 6.12, 6.55], [0.0, 6.12, 8.58], [2.04, 4.09, 8.58], [-0.0, 4.08, 10.65], [2.04, 6.12, 10.65], [0.01, 6.1, 12.73], [2.02, 4.07, 12.73], [0.0, 4.08, 14.93], [2.06, 6.11, 14.8], [0.06, 6.27, 16.89], [-5.96, 8.1, 16.89], [-0.0, 8.16, 6.57], [-2.04, 2.04, 6.55], [-4.08, 2.04, 8.58], [2.04, 8.17, 8.58], [-0.0, 8.16, 10.65], [-2.04, 2.04, 10.65], [-4.07, 2.04, 12.69], [2.04, 8.16, 12.68], [-0.02, 8.16, 14.68], [-2.06, 2.05, 14.8], [-0.06, 10.17, 16.82], [2.04, 8.16, 16.6], [-5.09, 9.17, 28.95], [0.0, 4.08, 29.11], [0.01, 4.07, 25.81], [-5.1, 9.17, 25.78], [-5.11, 9.17, 22.62], [0.0, 4.07, 22.59], [0.0, 4.08, 19.37], [-5.09, 9.2, 19.35], [-7.13, 5.1, 28.95], [2.04, 8.16, 29.11], [2.05, 8.15, 25.81], [-7.14, 5.09, 25.78], [-7.14, 5.1, 22.62], [2.04, 8.15, 22.66], [2.04, 8.15, 19.6], [-7.11, 5.09, 19.35], [-1.01, 7.14, 28.95], [-4.08, 6.12, 29.11], [-4.07, 6.11, 25.81], [-1.02, 7.13, 25.78], [-1.02, 7.12, 22.62], [-4.08, 6.11, 22.66], [-4.08, 6.11, 19.6], [-1.04, 7.14, 19.35], [-3.05, 3.06, 28.95], [-2.04, 10.2, 29.11], [-2.03, 10.19, 25.81], [-3.06, 3.05, 25.78], [-3.04, 3.05, 22.62], [-2.04, 10.19, 22.66], [-2.04, 10.19, 19.55], [-3.06, 3.03, 19.35]], "largest_force_eV_per_A": 0.019}, "notes_on_the_results": {"warnings": ["NdSb has few states at its Fermi level, which its faces, strain or doping can therefore move, and it's calculated without spin–orbit coupling."]}, "run_times": ["structure search with the learned potential PET-MAD and D3 (92 atoms): 148 s on 16 vCPUs (AMD EPYC).", "r²SCAN+rVV10 relaxation of a slab in our DFT code, 5 runs (32 to 92 atoms): 30 to 113 s each on 16 vCPUs (AMD EPYC, Intel Xeon).", "r²SCAN+rVV10 single point of a slab in our DFT code, 5 runs (32 to 92 atoms): 26 to 229 s each on 16 vCPUs (AMD EPYC, Intel Xeon)."]}